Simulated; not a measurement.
{"formula": "Sr2ZnPdO5", "space_group": "Cmc2_1", "property": "band gap under pressure", "method": {"name": "r²SCAN, from cells of slightly less and more volume with the shape and atoms relaxed, at 0 K", "program": "dft", "known_error": "In our tests of r²SCAN on nine mostly stiff crystals without moments, the gap's dE/d ln V was on average 1.0 eV from the measured one and its dE/dP 7 meV per GPa, though a soft crystal's error per GPa can be many times that."}, "notes": ["The remaining notes are on the crystal's structure and ground state.", "The gap of an oxide of Zn, Cd, In or tetravalent Sn in r²SCAN is often half the real one."], "caution": "Some of these results are doubtful; see the notes after them.", "structure": {"cell": {"a": 3.28, "b": 14.184, "c": 10.296}, "sites": [["Sr", "4a", 0, 0.0998, 0], ["Sr", "4a", 0, 0.1297, 0.3717], ["Zn", "4a", 0, 0.4496, 0.2193], ["Pd", "4a", 0, 0.2174, 0.6521], ["O", "4a", 0, 0.0723, 0.6232], ["O", "4a", 0, 0.2745, 0.0289], ["O", "4a", 0, 0.2989, 0.2735], ["O", "4a", 0, 0.358, 0.678], ["O", "4a", 0, 0.4989, 0.3881]], "relaxed_in": "r²SCAN", "starting_structure": "a calculated one from the Alexandria database"}, "values": {"gap_slope_with_pressure_meV_per_GPa": null, "gap_slope_with_log_volume_eV": null, "least_direct_gap_slope_with_log_volume_eV": 0.82, "hydrostatic_bulk_modulus_GPa": 78.6}, "ground_state": {"method": "r²SCAN", "program": "dft", "energy_above_hull_meV_per_atom": 63, "band_gap_eV": 0.69, "magnetic_order": "none"}, "notes_on_the_results": {"notes": ["With 2% less and more volume (steps of 0.02 in ln V), and the shape and atoms relaxed, the pressure changes by +1.62 and −1.53 GPa, which is a bulk modulus of 78.6 GPa. Each 1% of volume changes a by 0.16%, b by 0.16% and c by 0.68%.", "The r²SCAN gap changes by −25 meV when squeezed and by +33 meV when stretched. Those make no single slope. The squeezed side alone gives a dE/d ln V of 1.24 eV and the stretched side 1.64, and neither counts as a result.", "The least direct gap changes by −15 meV when squeezed and by +18 meV when stretched, so its dE/d ln V is 0.82 eV and its dE/dP is −10.4 meV per GPa.", "A slope of under 1 eV in the volume is within the method's error, so even its sign is unsure."]}, "run_times": {"this_property": ["r²SCAN relaxation in a fixed cell, 6 runs (18 atoms, 180 k-points): from 35 s (4 steps) to 99 s (5 steps) on 16 vCPUs (Intel Xeon), summing to 5.7 min.", "r²SCAN single point with band energies, 3 runs (18 atoms, 120 k-points, bands at 30 k-points): 8 to 23 s each on 16 vCPUs (Intel Xeon), summing to 43 s.", "Together these used 1.7 vCPU-hours."]}}